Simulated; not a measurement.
{"formula": "CaPt3Ga2", "space_group": "P6/mmm", "property": "plasma frequency and Fermi velocity", "method": {"name": "r²SCAN", "program": "The DFT code and BoltzTraP2 26.3.1", "known_error": "In our tests on 28 metals, its plasma frequencies missed the measured ones by 13% in the median and were mostly too high, most of all in the magnets Fe and FeSn, at 1.7 and 2.6 times the measured."}, "notes": ["BoltzTraP2 interpolated the bands from 396 irreducible k-points. The sums over the Fermi surface are at 300 K, without spin–orbit coupling. The plasma frequency is Drude's, unscreened. All electrons are taken to have one mean free path λ, which isn't calculated. Correlations that make electrons heavier are left out."], "structure": {"cell": {"a": 5.597, "c": 3.936}, "sites": [["Ca", "1a", 0, 0, 0], ["Pt", "3g", 0.5, 0, 0.5], ["Ga", "2c", "1/3", "2/3", 0]], "relaxed_in": "r²SCAN", "starting_structure": "a calculated one from the Open Quantum Materials Database"}, "values": {"plasma_frequency_eV": 5.67, "rms_fermi_velocity_1e5_m_per_s": 10.1, "resistivity_times_mean_free_path_1e-16_ohm_m2": 16.7, "lowest_plasma_frequency_eV": 3.28, "highest_plasma_frequency_eV": 8.66, "resistivity_times_mean_free_path_along_best_axis_1e-16_ohm_m2": 7.74, "resistivity_times_mean_free_path_along_worst_axis_1e-16_ohm_m2": 39.8}, "ground_state": {"method": "r²SCAN", "program": "dft", "energy_above_hull_meV_per_atom": 0, "magnetic_order": "none"}, "notes_on_the_results": {"notes": ["The plasma frequency is 3.28 eV in the ab plane and 8.66 along c, with a root mean square of 5.67. On their own k-mesh, these sums have 0.22 states per eV and atom at the Fermi level.", "The resistivity times λ is 39.8 × 10⁻¹⁶ Ω m² in the ab plane and 7.74 along c, with a harmonic mean of 16.7."]}, "run_times": {"this_property": ["r²SCAN single point with band energies, 4 runs (6 atoms, 490 k-points): from 12 s (bands at 171 k-points) to 28 s (bands at 320 k-points) on 4 vCPUs (AMD EPYC), summing to 77 s.", "r²SCAN single point with band energies (6 atoms, 490 k-points, bands at 396 k-points): 7 s on 16 vCPUs (AMD EPYC).", "BoltzTraP2, band interpolation and Boltzmann transport, 3 runs (6 atoms): from 9 s (4 bands, 84 irreducible k-points) to 11 s (5 bands, 396 irreducible k-points) on 4 vCPUs (Intel Xeon), summing to 30 s.", "Together these used 9.0 vCPU-minutes."]}}